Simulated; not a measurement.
{"material": "amorphous Zr₉₃Ta₇ oxide", "family": "optical oxide films and glasses", "design": {"base": "Zr", "second": "Ta", "second_percent": 7, "third": null, "third_percent": 0, "fourth": null, "fourth_percent": 0}, "nominal_atomic_percent": {"O": 67.05, "Ta": 2.31, "Zr": 30.64}, "method": "One cell of this glass, which learned potentials quenched from the melt and DFT then relaxed. One cell's values scatter about the glass's. Springs kept the hot anions from pairing. So fast a quench leaves more disorder than a real glass has, and the composition may really crystallise or unmix. VASP then calculated the cells in r²SCAN+rVV10 at one k-point, without spin. A cell counts as relaxed if no force is over 0.15 eV/Å. A learned potential proposes how the ions follow a strain or a field, and directions in which it slides are pinned. That can leave one cell's modulus a fifth too high. The moduli are Voigt's averages, an upper bound. Neighbours are counted within 1.32 times the cation's usual distance to its three nearest anions, and their means are over the cations. The mean bond length averages each kind of bond's median. The formation energy is from the elements' crystals and molecules, whose runs had their own cutoff and k-meshes, with no correction. The electrons' responses are plain r²SCAN's. The spectrum is of independent electrons on a finer mesh, with the empty bands raised by HSE06's shift. Tauc's line is fitted where α is 30,000 to 200,000 per cm, and no gap is given where it ends well below the cells' lowest transitions. The index is at 633 nm, from ε∞ in a finite field, with that spectrum's dispersion.", "check_against_measurements": {"summary": "Against measurements on dense films and bulk glasses of oxides and oxynitrides, this method's mean error, and its root-mean-square error in a change, were: density 1% low and 5% (45 cases); Young's modulus 18% low and 21% (29 cases); index 1% high and 3% (34 cases); dielectric constant κ 3% low and 37% (76 cases); Tauc gap 13% low and 23% (31 cases, and 1 with no value). Over amorphous materials of all sorts, they were 1% high and 2% for 50 bond lengths, and 1% high and 13% for 53 coordination numbers. No formation energy or thermal conductivity was compared.", "properties": {"density": {"bar": "met", "least_change_taken_as_resolved": "12%"}, "Young's modulus": {"bar": "missed, with an error in a change of 21% (23% among films), against a bar of 11% and 64% for predicting no change", "least_change_taken_as_resolved": "26%"}, "refractive index": {"bar": "missed, with an error in a change of 4.1% among films, against a bar of 3.5% and 19% for predicting no change", "least_change_taken_as_resolved": "7%"}, "dielectric constant κ": {"bar": "missed, with an error in a change of 37% (45% among films), against a bar of 15% and 90% for predicting no change", "least_change_taken_as_resolved": "57%"}, "Tauc gap": {"bar": "missed, with an error in a change of 23%, against a bar of 9% and 39% for predicting no change", "least_change_taken_as_resolved": "26%"}, "mean bond length": {"bar": "missed, with an error in a change of 2.7% among films, against a bar of 2% and 22% for predicting no change", "least_change_taken_as_resolved": "4%"}, "mean coordination number": {"bar": "missed, with an error in a change of 13% (15% among films), against a bar of 10% and 69% for predicting no change", "least_change_taken_as_resolved": "17%"}}}, "known_limit": "In the comparison with measurements, five of nine films with much La or Zr had a calculated κ of 1.6 to 1.8 times the measured one, though two of LaLuO₃ had a third too little. So a rise in κ that comes from adding either may not be real.", "atoms_in_the_cell": {"O": 67, "Ta": 2, "Zr": 31}, "density_g_per_cm3": 5.973, "youngs_modulus_gpa": 127.849, "mean_coordination": 6.818, "mean_bond_length_angstrom": 2.13, "formation_energy_ev_per_atom": -3.632, "static_dielectric_constant": 27.251, "refractive_index": 2.25, "tauc_gap_ev": 4.749, "bulk_modulus_gpa": 139.172, "shear_modulus_gpa": 47.461, "electronic_dielectric_constant": 4.879, "hse06_gap_between_levels_at_gamma_ev": 4.632, "failures": [], "structure_from_the_learned_potential": {"cubic_cell_side_angstrom": 10.591, "positions_angstrom": {"O": [[0.319, 9.729, 7.056], [8.014, 7.104, 3.303], [5.156, 6.286, 5.073], [4.506, 8.821, 4.765], [1.43, 6.981, 6.76], [9.313, 1.254, 6.281], [4.949, 10.439, 2.645], [1.977, 0.782, 8.994], [6.456, 5.109, 1.321], [8.848, 4.824, 2.66], [3.857, 4.556, 8.672], [1.321, 5.28, 1.801], [9.121, 7.031, 9.625], [5.439, 7.54, 2.645], [3.008, 1.701, 2.847], [4.064, 5.636, 0.539], [2.158, 9.03, 5.373], [3.196, 2.038, 7.176], [1.83, 0.991, 5.157], [0.935, 3.323, 10.442], [2.978, 5.12, 6.038], [8.306, 1.914, 3.424], [1.244, 6.002, 9.306], [10.226, 6.156, 5.076], [6.064, 2.617, 0.283], [2.419, 8.673, 8.731], [7.493, 7.046, 5.88], [0.961, 3.627, 7.871], [4.82, 8.062, 10.119], [8.732, 4.736, 0.145], [4.358, 7.146, 7.538], [9.681, 5.362, 7.632], [9.078, 9.137, 5.019], [9.36, 3.669, 5.453], [4.066, 10.121, 7.105], [5.963, 0.359, 8.472], [4.88, 3.395, 5.917], [3.558, 4.092, 3.131], [6.292, 5.591, 8.76], [5.876, 2.243, 2.729], [9.426, 7.982, 7.315], [6.858, 10.28, 0.182], [4.103, 10.481, 0.193], [8.64, 0.072, 8.803], [7.155, 8.481, 8.296], [0.434, 8.201, 3.565], [9.972, 7.287, 1.545], [7.361, 7.796, 0.794], [4.561, 1.079, 4.898], [1.287, 3.438, 4.969], [6.593, 4.578, 3.764], [0.098, 9.204, 9.948], [10.3, 0.223, 3.424], [7.302, 4.705, 6.524], [6.934, 1.874, 5.827], [2.423, 9.372, 2.242], [3.469, 2.926, 0.26], [1.29, 0.874, 0.879], [6.388, 2.785, 8.144], [6.733, 9.93, 5.794], [9.212, 9.942, 1.249], [8.545, 2.069, 0.663], [0.251, 2.727, 2.698], [2.956, 6.717, 3.633], [8.874, 2.867, 8.591], [2.255, 7.723, 0.424], [7.207, 9.622, 3.164]], "Ta": [[8.164, 2.941, 6.828], [8.445, 6.239, 1.31]], "Zr": [[6.41, 8.182, 4.532], [10.266, 4.526, 9.415], [2.108, 9.834, 0.052], [2.125, 0.04, 7.078], [7.364, 1.509, 9.593], [4.979, 5.579, 2.986], [4.488, 1.504, 1.406], [2.392, 2.768, 8.994], [8.282, 5.431, 4.637], [7.961, 6.509, 7.825], [5.19, 9.028, 8.409], [7.523, 3.305, 2.047], [6.578, 0.819, 4.01], [9.219, 8.908, 2.951], [3.248, 2.862, 4.805], [3.253, 6.678, 9.555], [5.63, 9.019, 1.227], [5.073, 5.062, 6.92], [3.145, 10.238, 3.879], [5.37, 4.435, 10.191], [5.175, 1.406, 6.899], [0.85, 4.951, 6.269], [0.218, 8.182, 5.546], [8.555, 9.046, 10.131], [10.109, 1.155, 1.607], [1.904, 3.46, 1.751], [8.534, 9.892, 6.862], [0.461, 7.799, 8.618], [3.326, 7.265, 5.571], [10.443, 1.896, 4.613], [1.596, 7.198, 2.243]]}}, "structure_relaxed_by_dft": {"cubic_cell_side_angstrom": 10.582, "positions_angstrom": {"O": [[0.231, 9.9, 6.862], [7.993, 7.1, 3.308], [5.158, 6.302, 5.095], [4.519, 8.833, 4.75], [1.406, 7.018, 6.802], [9.218, 1.287, 6.259], [4.97, 10.453, 2.606], [1.962, 0.769, 8.986], [6.451, 5.157, 1.321], [8.862, 4.836, 2.66], [3.869, 4.551, 8.672], [1.315, 5.26, 1.848], [9.064, 6.97, 9.731], [5.436, 7.545, 2.672], [3.039, 1.691, 2.783], [4.01, 5.633, 0.576], [2.171, 9.042, 5.392], [3.208, 1.985, 7.157], [1.876, 1.005, 5.1], [0.947, 3.252, 10.445], [2.968, 5.186, 6.095], [8.346, 1.935, 3.362], [1.279, 5.832, 9.28], [10.212, 6.173, 5.117], [6.081, 2.642, 0.225], [2.366, 8.673, 8.678], [7.473, 7.075, 5.923], [0.937, 3.544, 7.84], [4.758, 8.024, 10.174], [8.705, 4.656, 0.19], [4.355, 7.153, 7.578], [9.713, 5.419, 7.692], [8.99, 9.031, 5.031], [9.342, 3.683, 5.428], [4.08, 10.088, 7.103], [5.995, 0.364, 8.435], [4.834, 3.395, 5.931], [3.561, 4.086, 3.14], [6.305, 5.567, 8.774], [5.9, 2.267, 2.66], [9.456, 8.035, 7.428], [6.834, 10.283, 0.166], [4.102, 10.47, 0.106], [8.654, 0.09, 8.795], [7.123, 8.47, 8.339], [0.47, 8.217, 3.591], [9.972, 7.273, 1.589], [7.363, 7.829, 0.83], [4.559, 1.072, 4.84], [1.298, 3.454, 5.013], [6.592, 4.588, 3.767], [0.061, 9.189, 9.898], [10.256, 0.2, 3.482], [7.308, 4.74, 6.524], [6.885, 1.991, 5.692], [2.531, 9.284, 2.173], [3.493, 2.93, 0.235], [1.24, 0.787, 0.898], [6.434, 2.749, 8.055], [6.723, 10.033, 5.784], [9.202, 9.917, 1.258], [8.556, 2.049, 0.644], [0.318, 2.685, 2.725], [2.965, 6.718, 3.652], [8.875, 2.871, 8.568], [2.047, 7.659, 0.313], [7.212, 9.624, 3.157]], "Ta": [[8.118, 2.947, 6.789], [8.436, 6.245, 1.269]], "Zr": [[6.438, 8.217, 4.559], [10.211, 4.36, 9.405], [2.087, 9.803, 0.015], [2.118, 0.024, 7.075], [7.375, 1.501, 9.572], [4.963, 5.591, 3.028], [4.522, 1.49, 1.341], [2.406, 2.753, 8.957], [8.281, 5.44, 4.622], [7.944, 6.523, 7.838], [5.161, 9.066, 8.487], [7.556, 3.344, 1.998], [6.599, 0.858, 3.948], [9.213, 8.874, 2.966], [3.239, 2.826, 4.785], [3.246, 6.632, 9.544], [5.622, 8.986, 1.25], [5.065, 5.071, 6.907], [3.165, 10.218, 3.845], [5.361, 4.457, 10.212], [5.207, 1.362, 6.827], [0.851, 4.975, 6.305], [0.22, 8.211, 5.578], [8.553, 9.053, 10.107], [10.068, 1.129, 1.65], [1.934, 3.452, 1.744], [8.562, 9.923, 6.857], [0.463, 7.639, 8.721], [3.325, 7.286, 5.597], [10.449, 1.915, 4.624], [1.588, 7.185, 2.242]]}}, "run_times": ["melt and quench on the learned potential PET-MAD-S 1.6 (with VASP's single points, to correct its pressure), 6 runs (97 to 101 atoms): 5,037 to 8,434 s each on 4 vCPUs (AMD EPYC).", "r²SCAN+rVV10 relaxation in VASP, 6 runs (97 to 101 atoms): 297 to 1,126 s each on 16 vCPUs (AMD EPYC, Intel Xeon).", "r²SCAN response to a field in VASP, 4 runs (97 to 100 atoms): 1,077 to 2,203 s each on 16 vCPUs (AMD EPYC, Intel Xeon).", "r²SCAN+rVV10 force constants in VASP, 4 runs (97 to 100 atoms): 565 to 849 s each on 16 vCPUs (AMD EPYC).", "r²SCAN+rVV10 elastic constants in VASP, 6 runs (97 to 101 atoms): 706 to 1,399 s each on 16 vCPUs (AMD EPYC, Intel Xeon).", "HSE06 levels in VASP, 4 runs (97 to 100 atoms): 235 to 419 s each on 16 vCPUs (AMD EPYC).", "r²SCAN optical spectrum in VASP, 4 runs (97 to 100 atoms): 890 to 1,074 s each on 16 vCPUs (AMD EPYC, Intel Xeon)."]}